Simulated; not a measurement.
{"formula": "Zr3BSe2", "space_group": "Fddd", "property": "electric field gradients and quadrupole couplings", "method": {"name": "r²SCAN", "program": "dft", "known_error": "In our tests on 74 crystals, 83 quadrupole couplings of various elements lay typically 10% from the measured ones, and within 25% four times in five, though small ones can be far off."}, "notes": ["The gradients are for atoms at rest. Vzz is the tensor's principal value of largest size. A coupling is the size of eQVzz/h, for the isotope's tabulated quadrupole moment Q (Stone, IAEA, INDC(NDS)-0833, 2021). A site's number counts its element's sites in the structure's order."], "caution": "Some of these results are doubtful; see the notes after them.", "structure": {"origin_choice": 2, "cell": {"a": 7.632, "b": 10.615, "c": 22.206}, "sites": [["Zr", "16e", 0.3256, 0.125, 0.125], ["Zr", "32h", 0.1015, 0.3524, 0.217], ["B", "16g", 0.125, 0.125, 0.0413], ["Se", "16g", 0.125, 0.125, 0.3797], ["Se", "16g", 0.125, 0.125, 0.5455]], "relaxed_in": "r²SCAN", "starting_structure": "a calculated one from the Alexandria database"}, "values": {"sites": {"Zr1": {"Vzz_1e21_V_per_m2": 6.01, "asymmetry": 0.36, "isotope": "91Zr", "quadrupole_coupling_size_MHz": 25.6, "highest_NQR_line_MHz": 7.48}, "Zr2": {"Vzz_1e21_V_per_m2": 6.96, "asymmetry": 0.31, "isotope": "91Zr", "quadrupole_coupling_size_MHz": 29.6, "highest_NQR_line_MHz": 8.73}, "B": {"Vzz_1e21_V_per_m2": 0.06, "asymmetry": 0.95, "Vzz_axis": "along b (towards a neighbouring Zr)", "isotope": "11B", "quadrupole_coupling_size_MHz": 0.058, "highest_NQR_line_MHz": 0.033}, "Se1": {"Vzz_1e21_V_per_m2": -3.71, "asymmetry": 0.15}, "Se2": {"Vzz_1e21_V_per_m2": -3.34, "asymmetry": 0.44}}}, "ground_state": {"method": "r²SCAN", "program": "dft", "energy_above_hull_meV_per_atom": 56, "magnetic_order": "none"}, "notes_on_the_results": {"notes": ["By Löwdin's projections, B's p orbital along the axis of Vzz holds 0.94 electrons, and the two across it 0.94 each on average. These counts move charge from anions to cations, so they compare only between sites with like neighbours, and to about 0.03 electron. In our tests an imbalance of under 0.2 electron followed the gradient poorly.", "At Zr1, Zr2, Se1 and Se2, a coarser mesh of k-points may change the gradient by up to a quarter, or by 0.04 × 10²¹ V/m² where it is small.", "Where the asymmetry is near 1, Vzz's sign and axis say little."]}, "run_times": {"this_property": ["r²SCAN single point with electric field gradients, 2 runs (24 atoms): 17 s (240 k-points) and 31 s (396 k-points) on 16 vCPUs (Intel Xeon).", "r²SCAN single point (24 atoms, 240 k-points): 46 s on 16 vCPUs (Intel Xeon).", "Together these used 25 vCPU-minutes."]}}